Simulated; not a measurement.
{"formula": "Y2Rh3Sn5", "space_group": "Cmc2_1", "property": "Bader charges", "method": {"name": "r²SCAN, with Bader's analysis of the density", "program": "our DFT code", "known_error": "In our tests on over 100 crystals, our DFT code's and VASP's mean charges of an element differed by 0.01 e in the median, and by about 0.3 e at most, in perchlorates, where our DFT code's match a calculation with all the electrons."}, "notes": ["Sites are numbered by element in the order of the structure's list, and are given only where an element's atoms differ by 0.05 e or more.", "A Bader charge is not an oxidation state: in a salt it's usually smaller, and in an alloy it also counts how the atoms share the space.", "Our own script averages the atoms' charges, and gives any maximum of the density on a bond between two like atoms of a non-metal or metalloid to those atoms.", "Electrons between the atoms, as in an electride, count as an atom's unless the density has a maximum there.", "The values leave out spin–orbit coupling."], "values": {"mean_charges_e": {"Y": 1.67, "Rh": -1.21, "Sn": 0.06}, "charges_of_unlike_sites_e": {"Rh1": -1.26, "Rh2": -1.08, "Rh3": -1.29, "Sn1": -0.04, "Sn2": 0.17, "Sn3": -0.03, "Sn4": 0.27, "Sn5": -0.08}, "mean_basin_volumes_Å3": {"Y": 15.9, "Rh": 22.2, "Sn": 22.4}}, "structure": {"cell": {"a": 4.409, "b": 26.391, "c": 7.224}, "sites": [["Y", "4a", 0, 0.0244, 0], ["Y", "4a", 0, 0.3281, 0.0193], ["Rh", "4a", 0, 0.1063, 0.7446], ["Rh", "4a", 0, 0.2776, 0.5276], ["Rh", "4a", 0, 0.4494, 0.7784], ["Sn", "4a", 0, 0.0963, 0.3747], ["Sn", "4a", 0, 0.2051, 0.8131], ["Sn", "4a", 0, 0.2103, 0.2403], ["Sn", "4a", 0, 0.3801, 0.4928], ["Sn", "4a", 0, 0.4526, 0.1617]], "relaxed_in": "r²SCAN", "starting_structure": "a measured one from the Crystallography Open Database"}, "ground_state": {"method": "r²SCAN", "program": "our DFT code", "energy_above_hull_meV_per_atom": 0, "magnetic_order": "none"}, "run_times": {"this_property": ["Our DFT code, r²SCAN single point with Bader charges (20 atoms, 288 k-points): 44 s on 16 vCPUs (AMD EPYC)."]}}